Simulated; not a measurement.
{"formula": "CoGe4", "space_group": "P3_121", "property": "orbital make-up of the electronic states", "method": {"name": "r²SCAN, with Löwdin's projections of the states", "program": "our DFT code", "known_error": "In our tests on 61 crystals, our DFT code and VASP agreed within 0.05 eV on a centre and 1 point on a share nine times in ten, but another choice of orbitals often changes a share by 10 to 60% of itself, and typically moves a centre by 0.1 eV, or by 0.3 for an early metal's d and 0.7 for a metal's p."}, "notes": ["Our DFT code projects the states on free atoms' orbitals, made orthogonal by Löwdin's method, and our own script averages over energy, so counts and shares are approximate.", "A shell's centre is the mean energy of the middle 80% of its filled states, over all its element's atoms, and its marks are the means around their 10% and 90% points. Its count includes its share of the bonds, so a formally empty shell has one too.", "Energies are from the Fermi level, and states are counted down to −12 eV, or −17 for Ge 4s and Ge 4p. A shell may have gaps between its marks, so its centre is a mean and needn't be a level. Weight in a distant band can pull a mark far out, and the centre too.", "Densities of states are of both spins, and are converged to about 5%, except beside narrow peaks and in dips. Those at the Fermi level are averaged over about 0.1 eV, so beside a steep edge they take in its tail.", "The rest of the states lies in shells that aren't named, such as most elements' outer s, or in no orbital, as between the atoms. Most metals' empty p shells aren't projected on, so their neighbours' counts and shares take in part of that weight.", "The remaining notes are on the crystal's structure and ground state.", "r²SCAN puts the magnetic metals Cr, Fe and Co too low in energy beside many of their compounds, so one that has been made can seem unstable, most of all where that element is among its competing phases."], "structure": {"cell": {"a": 6.052, "c": 7.639}, "sites": [["Co", "3a", 0.318, 0, "1/3"], ["Ge", "3b", 0.061, 0, "5/6"], ["Ge", "3b", 0.615, 0, "5/6"], ["Ge", "6c", 0.2336, 0.4922, 0.9374]], "relaxed_in": "r²SCAN", "starting_structure": "a guess, made by putting other elements into a known structure and scaling its cell"}, "values": {"filled_shells": {"Co 3d": {"electrons_per_atom": 8.0, "centre_eV": -2.13, "lower_mark_eV": -4.0, "upper_mark_eV": -1.1}, "Ge 4s": {"electrons_per_atom": 1.5, "centre_eV": -8.35, "lower_mark_eV": -12.3, "upper_mark_eV": -2.9}, "Ge 4p": {"electrons_per_atom": 2.6, "centre_eV": -4.19, "lower_mark_eV": -10.1, "upper_mark_eV": -1.1}}, "states_at_the_fermi_level_per_eV_per_atom": 0.22, "mean_states_per_eV_per_atom_in_ranges_from_the_fermi_level": {"−1.5 to 0 eV": 0.54, "−0.3 to 0 eV": 0.2, "0 to 0.3 eV": 0.2, "0 to 1.5 eV": 0.37}, "shares_at_the_fermi_level_percent": {"Ge 4p": 46, "Co 3d": 33, "Ge 4s": 18, "the rest": 3}, "states_at_the_fermi_level_per_eV_per_atom_of_its_element": {"Co 3d": 0.36, "Ge 4s": 0.05, "Ge 4p": 0.12}}, "ground_state": {"method": "r²SCAN", "program": "our DFT code", "energy_above_hull_meV_per_atom": 141, "magnetic_order": "none"}, "notes_on_the_results": {"notes": ["Within 1.5 eV of the Fermi level the density of states, per eV and atom and averaged over about 0.1 eV, is highest (1.15) at −1.35 eV. Within 1.5 eV of the Fermi level it is lowest (0.12) at +0.30 eV."]}, "run_times": {"this_property": ["Our DFT code, r²SCAN single point with density of states (15 atoms, 245 k-points, 1,521-point k-mesh for the density of states): 65 s on 16 vCPUs (AMD EPYC)."]}}